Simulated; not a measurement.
{"film": "amorphous In–Zn oxide (In:Zn = 1:3)", "defect": "one added H", "method": "Plane-wave PAW DFT in VASP 6.6.1, with the potentials In_d, Ga_d_GW, Zn, O and H, at 450 eV, in a periodic amorphous cell of about 72 metal atoms, made self-consistent at the one k-point (¼, ¼, ¼). Each run begins with a rough one in PBEsol, which in a charged cell gives a BRMIX warning, as it starts from neutral atoms. Every run is a single point at a structure that r²SCAN relaxed in our DFT code, in a cell that a learned potential had quenched. A defect's structure is a minimum from a search about one site. It needn't be the lowest there, nor its charge the stable one. The cell has one defect for about 100 O, and a uniform background cancels any charge. Its O are matched to the perfect film's by the least movement, which also names any vacant site, and a distance from the defect is from the nearest of that site and its H. r²SCAN and LAK are meta-GGAs, and HSE06 is a screened hybrid. A quadrupole coupling, as NMR sees it, is C_Q = eQV_zz/h, where V_zz is the largest principal value in size of the electric field gradient at the nucleus, with the atoms at rest and no spin. η is that tensor's asymmetry, from 0 to 1, and near 1 the sign of C_Q means little. Q is 2.85783 for ²H, −25.58 for ¹⁷O, 772 for ¹¹⁵In, 107 for ⁷¹Ga and 122 for ⁶⁷Zn, in mb (Pyykkö, Mol. Phys. 116, 1328, 2018), the last good to 8%. The cores are frozen, so their polarisation is left out. The atoms described are any H, any hydroxyl's O, the nearest metal to any H on metal and, where electrons are trapped, the nearby metal or pair of metals whose spheres gain most s electrons in r²SCAN. Beside an H, those must also match the metals that hold the electrons in our DFT code. If that leaves no O or no metal, the most changed one is added, which is that within 4 Å whose 1s level the defect moves most, up or down. In, Ga and Zn count as bonded to O within 2.65, 2.35 and 2.5 Å, and to H within 2.45, 2.2 and 2.25, and H to O within 1.3.", "film's_making": "The film is modelled by 7 cubic, periodic and stoichiometric cells of 153 atoms, with no surface and no hydrogen of their own. A learned potential cooled each from a melt, at 30 K/ps from 1,900 to 700 K, at no pressure. Most compositions were cooled more slowly, but those like this one then tend to crystallise. 3 more of this film's cells were dropped for beginning to crystallise. r²SCAN relaxed the cells to zero pressure, though a cube keeps a shear stress of about 1 GPa, and aged them: it put a vacancy (neutral, and +2) or a proton at each O, or a hydride beside each metal atom, relaxed, undid that and relaxed again, and kept any form that was over 0.04 eV lower with no O–O or metal–metal bond. A wider search can still find lower ones. A sputtered or ALD film isn't made so, and its structure may differ.", "known_errors": "Against PySCF's r²SCAN with all electrons in 11 small molecules, the gradients at In, Ga and Zn were on average 10 to 12% too small with the usual potentials, and 2 to 4% with semicore ones, which free the next s and p shells. With either they were about 4% too small at O, and 3% too large at H. In four cells of amorphous InGaZnO₄, semicore potentials raised In's by 10%, Ga's by 9% and Zn's by 4%. No value here is corrected for that. In five defects' cells with the usual potentials, a cutoff of 600 eV or four k-points moved an element's in r²SCAN by under 1% on average. No larger cell was tried, and no second code has repeated a film.", "lab_check": "Against seven measured couplings of Zn, Ga and O in crystalline oxides and hydroxides, r²SCAN's median miss was 20%, which misses our bar of 15%, LAK's 20% and HSE06's 18%. r²SCAN's were 20 to 26% too small at three Ga, 43% at the one Zn, and up to 17% too large at three O. With semicore potentials, which we tried afterwards, its median miss was 18%. We found none at In or H, or in a film.", "series": "Quadrupole couplings: added H atoms in amorphous In–Zn oxide (In:Zn = 1:3)", "cell": {"name": "cell 7, site 83", "atoms_with_no_defect": "In18 Zn54 O81", "side_Å": 12.42, "film's_density_g/cm³": 6.03}, "charge": "−1", "hydrogen_is": "a hydroxyl", "atoms_within_4_Å_of_the_defect_or_described_below,_by_their_numbers_in_this_cell,_xyz_in_Å": "H 153: 0.00 0.00 0.00; O 102: 0.22 -0.43 0.85; O 139: -0.60 0.84 -1.63; Zn 21: 0.20 0.97 2.32; Zn 55: 1.33 0.77 -2.15; Zn 27: -1.45 -0.98 -1.99; Zn 28: -0.86 -2.32 1.01; O 97: -2.11 -1.84 -0.47; Zn 52: 2.01 -1.64 1.15; In 0: -0.40 2.77 -0.57; O 136: 2.49 -0.59 -1.47; O 94: -0.09 2.73 1.48; O 83: 1.60 2.45 -1.13; Zn 63: 1.51 -2.40 -1.59; O 135: -2.23 0.44 2.41; O 99: -0.21 -2.34 -2.47; In 12: -3.25 -0.57 0.87; Zn 37: 3.51 0.03 0.16; O 126: 0.67 -2.81 2.00; In 15: -2.66 1.49 -2.40; O 147: 0.34 -0.27 3.91; O 90: -3.83 0.43 -0.86", "about_this_form": ["In r²SCAN this form's highest filled level lies over the conduction edge or within 0.3 eV of it, so in a larger cell the band may take its electrons.", "Its H is bonded as at charge +1, and metals nearby trap the two further electrons. Except in Ga-rich films with no In, such forms nearly always lie over their site's form at +1 in HSE06, even with the Fermi level at the conduction edge.", "The film doesn't go back once this defect is undone, so its changes include a lasting rearrangement."], "nuclei": [{"nucleus": "²H of atom 153", "is": "a hydroxyl's H", "neighbours_(and_how_many_O_each_metal_has)": "nearest O at 0.977 and 1.93 Å; its O has Zn at 2.03 Å (5 O), Zn at 2.19 Å (3 O), Zn at 2.19 Å (5 O)", "C_Q_MHz": {"r²SCAN": 0.257, "LAK": 0.257, "HSE06": 0.259}, "η": {"r²SCAN": 0.05, "LAK": 0.05, "HSE06": 0.05}}, {"nucleus": "¹⁷O of atom 102", "is": "a hydroxyl's O", "neighbours_(and_how_many_O_each_metal_has)": "Zn at 2.03 Å (5 O), Zn at 2.19 Å (3 O), Zn at 2.19 Å (5 O); H at 0.977 Å", "from_the_defect_Å": 0.98, "in_the_perfect_film": "Zn at 1.86 Å (3 O), Zn at 2.00 Å (4 O), Zn at 2.10 Å (4 O), In at 2.20 Å (5 O)", "moved_from_there_Å": 2.11, "in_the_perfect_film_in_r²SCAN": {"C_Q_MHz": 3.8, "η": 0.57}, "C_Q_MHz": {"r²SCAN": -5.5, "LAK": -5.79, "HSE06": -5.59}, "η": {"r²SCAN": 0.61, "LAK": 0.56, "HSE06": 0.63}}, {"nucleus": "⁶⁷Zn of atom 37", "is": "a metal with a share of the trapped electrons", "neighbours": "O at 2.01, 2.02 and 2.04 Å; nearest metal Zn at 2.45 Å", "from_the_defect_Å": 3.51, "in_the_perfect_film": "O at 2.00, 2.03, 2.05 and 2.06 Å; nearest metal Zn at 3.03 Å", "moved_from_there_Å": 0.32, "s_electrons_gained_in_r²SCAN": 0.08, "in_the_perfect_film_in_r²SCAN": {"C_Q_MHz": 33.1, "η": 0.11}, "C_Q_MHz": {"r²SCAN": 18.7, "LAK": 19.2, "HSE06": 19.0}, "η": {"r²SCAN": 0.6, "LAK": 0.57, "HSE06": 0.59}}, {"nucleus": "⁶⁷Zn of atom 52", "is": "a metal with a share of the trapped electrons", "neighbours": "O at 1.97, 2.19 and 2.20 Å; nearest metal Zn at 2.45 Å", "from_the_defect_Å": 2.84, "in_the_perfect_film": "O at 1.86, 1.91 and 1.98 Å; nearest metal Zn at 2.70 Å", "moved_from_there_Å": 1.33, "s_electrons_gained_in_r²SCAN": 0.05, "in_the_perfect_film_in_r²SCAN": {"C_Q_MHz": 44.6, "η": 0.66}, "C_Q_MHz": {"r²SCAN": -29.9, "LAK": -31.2, "HSE06": -31.2}, "η": {"r²SCAN": 0.42, "LAK": 0.4, "HSE06": 0.4}}], "other_atoms_within_4_Å": {"columns": "the atom (and its neighbours), its distance from the defect in Å, C_Q in MHz in the perfect film in r²SCAN, the same here in r²SCAN, LAK and HSE06, and η here in r²SCAN", "rows": ["O 139 (In2Zn2) 1.93 3.70 3.14 2.92 3.32 0.24", "Zn 21 (5 O, was 4 O) 2.52 -22.7 25.4 26.0 25.8 0.82", "Zn 55 (4 O) 2.64 17.6 14.6 15.1 15.0 0.85", "Zn 27 (4 O, was 5 O) 2.65 29.4 19.3 19.5 19.7 0.89", "Zn 28 (5 O, was 4 O) 2.67 24.6 -32.3 -32.8 -33.7 0.83", "O 97 (In2Zn2, was InZn3) 2.84 -3.59 -0.63 -0.56 -0.71 0.32", "In 0 (5 O) 2.85 192 149 148 160 0.77", "O 136 (Zn4) 2.95 -1.39 -1.34 -1.23 1.39 0.97", "O 94 (InZn3) 3.11 -1.95 1.98 1.83 2.12 0.86", "O 83 (InZn3) 3.14 1.70 2.26 2.07 2.39 0.81", "Zn 63 (4 O) 3.25 -21.9 -21.8 -22.1 -22.9 0.69", "O 135 (InZn3, was InZn2) 3.31 3.58 -2.90 -2.82 -2.98 0.88", "O 99 (InZn3) 3.41 -1.43 -1.79 1.80 -1.83 0.96", "In 12 (5 O) 3.41 -198 238 234 249 0.37", "O 126 (InZn3) 3.52 -1.96 -1.69 -1.59 -1.81 0.80", "In 15 (6 O) 3.87 205 136 136 142 0.59", "O 147 (InZn3) 3.94 1.46 -1.40 -1.37 -1.47 0.77", "O 90 (In3, was In3Zn) 3.95 4.17 4.62 4.25 4.92 0.54"]}, "run_times": ["r²SCAN ground state, with core levels and field gradients, in VASP, 2 runs (153 to 154 atoms): 355 to 467 s each on 16 vCPUs (AMD EPYC, Intel Xeon).", "LAK ground state, with core levels and field gradients, in VASP (154 atoms): 470 s on 16 vCPUs (Intel Xeon).", "HSE06 ground state, with core levels and field gradients, in VASP (154 atoms): 2,334 s on 16 vCPUs (Intel Xeon)."]}